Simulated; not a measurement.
{"formula": "CsCeVS4", "space_group": "P2_1/m", "property": "band gap", "method": {"name": "HSE06, without phonons or spin–orbit coupling", "program": "dft", "known_error": "In our tests on 44 magnetic insulators of 3d metals, HSE06 missed the measured gap, mostly an edge of absorption, by 0.7 eV on average, and was usually too wide."}, "notes": ["The least direct gap is taken within one spin.", "HSE06's band edges were sought on its k-mesh, at points where the ground state's bands lie at or near their edges, and where its own levels pointed to a narrower gap. So a place that symmetry doesn't fix is usually taken from those bands, and is only rough.", "HSE06 can open a false gap in a magnetic chalcogenide, pnictide or intermetallic compound of V, Cr, Fe, Co or Ni that is really a metal, or make a real gap far too wide: in one of our tests three times the measured one.", "Coordinates of k are in the reciprocal axes of the conventional cell.", "The remaining notes are on the crystal's structure and ground state.", "r²SCAN leaves the 4f electron of trivalent Ce at the Fermi level, which can make an insulator a metal. A partly filled 4f shell has several states in r²SCAN, and a calculation can end in one that is up to 0.1 eV per atom above the lowest.", "r²SCAN+rVV10 can choose the wrong magnetic order, or give one to a crystal that really has none."], "caution": "The crystal's structure or ground state is in some doubt; see the notes after the results.", "structure": {"cell": {"a": 6.664, "b": 6.672, "c": 9.361, "beta": 108.46}, "sites": [["Cs", "2e", 0.2399, 0.25, 0.442], ["Ce", "2e", 0.2732, 0.25, 0.9547], ["V", "2e", 0.7241, 0.25, 0.8348], ["S", "2e", 0.9095, 0.25, 0.681], ["S", "2e", 0.9152, 0.25, 0.0709], ["S", "4f", 0.4937, 0.5004, 0.7987]], "relaxed_in": "r²SCAN+rVV10", "starting_structure": "a calculated one from the Alexandria database"}, "values": {"band_gap_eV": 1.62, "gap_type": "indirect", "valence_top_at": "near k = (0.5, 0.39, −0.31)", "conduction_bottom_at": "zone-boundary point k = (0.5, 0, 0)", "least_direct_gap_eV": 1.77, "least_direct_gap_at": "zone-boundary point k = (0.5, 0, 0)"}, "ground_state": {"method": "r²SCAN+rVV10", "program": "dft", "energy_above_hull_meV_per_atom": 69, "band_gap_eV": 0.14, "magnetic_order": "ferromagnetic", "kind_of_order_is_decided_in_this_method": false}, "notes_on_the_results": {"notes": ["Both edges belong to the majority spin.", "The remaining notes are on the crystal's structure and ground state.", "The magnetic order is undecided, since the lowest states are too close to rank with confidence."]}, "run_times": {"this_property": ["HSE06 single point with band energies (14 atoms, 24 k-points, bands at 8 k-points, spin-polarised): 33 min on 16 vCPUs (Intel Xeon)."]}}